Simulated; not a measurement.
{"formula": "ScCl3", "space_group": "R-3", "property": "a structure, formation energy and energy above competing phases from up to four learned potentials", "method": {"name": "a look by learned potentials, starting from the crystal as relaxed in r²SCAN+rVV10", "program": "UPET 0.3.1; MACE 0.3.16; ASE 3.30", "run_in": "the learned potential PET-MAD", "as_run": ["Learned potentials relaxed the crystal again, with its symmetry kept, so the structure and all values here come from their relaxations and not from DFT's. They give no moments and no gap. This is PET-MAD's structure."], "in_general": "Up to four learned potentials, and not DFT, relax the crystal, its elements and its likeliest competing phases: PET-MAD 1.6 and PET-OMATPES, which learned r²SCAN, and PET-OMat and MACE-MPA-0, which learned PBE. The first that suits it gives the values. None has dispersion or tells magnetic orders apart. For nine in ten dense, nonmagnetic crystals, volume was within 1% of r²SCAN's, and energy above competing phases within 25 meV per atom. ASE relaxes each structure, and our own scripts compare their energies. A gas is taken as a solid, with a fixed correction to r²SCAN's gas in the potentials that learned that functional.", "caveats": ["This crystal's bonds form no network in three dimensions. If its parts are held together only weakly, the volume can be far off, since the energy then changes little with the gaps between them and no potential has dispersion."]}, "notes": ["potential | learned from | space group | volume (Å³ per atom) | formation energy (eV per atom) | height above the lowest mixture (meV per atom) | height above the formula's lowest other listed structure (meV per atom)", "Fixed settings of the potentials' relaxations of a crystal and its competing phases, unless a run says otherwise: BFGS moves the atoms and the cell together, in steps of up to 0.15 Å, until the forces are under 0.003 eV/Å or ten energies in a row lie within 0.04 meV per atom. It stops after 300 steps, or fewer in a cell of over 20 atoms, and has then settled only if its energy moved by under 2 meV per atom in the last fifth of those steps."], "caution": "Some of these results are doubtful; see the notes after them.", "values": {"volume_in_a_learned_potential_at_its_own_relaxed_structure_in_Å³_per_atom": 27.15, "formation_energy_in_a_learned_potential_at_its_own_relaxed_structures_in_eV_per_atom": -2.454, "energy_above_competing_phases_in_a_learned_potential_at_its_own_relaxed_structures_in_meV_per_atom": -762}, "structure": {"cell": {"a": 6.346, "c": 17.579}, "sites": [["Sc", "6c", 0, 0, 0.1665], ["Cl", "18f", -0.0005, 0.3555, 0.5803]], "relaxed_in": "r²SCAN+rVV10", "starting_structure": "a measured one from the Crystallography Open Database"}, "notes_on_the_results": {"notes": ["Learned potentials relaxed the crystal again, with its symmetry kept, so the structure and all values here come from their relaxations and not from DFT's. They give no moments and no gap. This is PET-MAD's structure.", "Relaxed ScCl₃: space group R-3, 8 atoms in the primitive cell, 27.15 Å³ per atom, 2.31 g/cm³", "{\"group\": \"R-3\", \"cell\": {\"a\": 6.43, \"c\": 18.198}, \"sites\": [[\"Sc\", \"6c\", 0, 0, 0.1667], [\"Cl\", \"18f\", -0.0003, 0.3626, 0.5777]]}", "Neighbours: Sc has 6 Cl (3 at 2.49 and 3 at 2.50 Å) [ScCl₆ octahedron, angles 84 to 95°]. Cl has 2 Sc at 2.49 and 2.50 Å (96° apart). The shortest Sc–Sc distance is 3.71 Å.", "The strongest bonds, judged by their lengths, form layers, and the shortest contact between those is Cl–Cl at 3.84 Å.", "PET-MAD | r²SCAN | R-3 | 27.15 | −2.454 | −762 | −1", "PET-OMATPES | r²SCAN | R-3 | 27.59 | −2.431 | −754 | 0", "PET-OMat | PBE | R-3 | 30.48 | −2.119 | −703 | 0", "MACE-MPA-0 | PBE | R-3 | 30.01 | −2.115 | −697 | 1", "Each potential's energies are on its own scale. It relaxed the elements too, and the listed phases that were likeliest to compete: one compound of another formula and one other structure of this formula. In PET-MAD the energy above these competing phases is −762 meV per atom, which is the height above the mixture. The crystal lies within 5 meV per atom of the lowest other listed structure in that potential, which counts as a tie.", "In each potential, the lowest mixture is 75% ScCl₂ (from Alexandria, space group R3m) and 25% elemental Cl (based on a solid in space group Cmce), by atoms. In each potential, the formula's lowest other listed structure is ScCl₃ (structure by analogy, space group C2/m).", "In PET-OMat and MACE-MPA-0, which learned PBE, the volume is at least 8% larger than in PET-MAD and PET-OMATPES, which learned r²SCAN, where about 2% is usual. This crystal's bonds form no network in three dimensions. If its parts are held together only weakly, the volume can be far off, since the energy then changes little with the gaps between them and no potential has dispersion.", "Relaxing the crystal took 17 steps in PET-MAD, 12 steps in PET-OMATPES (from PET-MAD's result), 22 steps in PET-OMat and 21 steps in MACE-MPA-0."]}, "run_times": {"this_calculation": ["The learned potentials MACE-MPA-0, PET-MAD, PET-OMat and PET-OMATPES, relaxation in each, 7 runs: from 16 s (8 atoms) to 31 s (4 atoms) on 4 vCPUs (AMD EPYC), summing to 3.0 min."]}}